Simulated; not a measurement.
{"formula": "RbRhPuS3", "space_group": "P2_1/m", "property": "electric field gradients and quadrupole couplings", "method": {"name": "r²SCAN+rVV10", "program": "dft", "known_error": "In our tests on 74 crystals, none a known magnet or with a U, 83 quadrupole couplings lay typically 10% from the measured ones, but small ones can be far off, and in four salts with nearly degenerate d orbitals Fe's Mössbauer splittings were mostly 1.6 to 3 times too large."}, "notes": ["The gradients are for atoms at rest. Vzz is the tensor's principal value of largest size. A coupling is the size of eQVzz/h, for the isotope's tabulated quadrupole moment Q (Stone, IAEA, INDC(NDS)-0833, 2021). A site's number counts its element's sites in the structure's order.", "Spin–orbit coupling is left out, which can move the gradients at and beside Pu. In our tests it moved some heavy elements' by next to nothing, and Bi's in Bi₂Se₃ by over half.", "The gradients are those of the magnetic state, whose order, uneven filling of the orbitals or slight distortion can give a site a gradient or an asymmetry that the structure's symmetry forbids. Where it makes a site's atoms differ, the largest is given. An NQR line leaves out the hyperfine field of that order, which would split it.", "The remaining notes are on the crystal's structure and ground state.", "A partly filled 5f shell has several states in r²SCAN, and a calculation can end in one that is up to 0.1 eV per atom above the lowest, with another gap and another ranking of the magnetic orders.", "r²SCAN puts the filled 5f levels of plutonium too high and the empty ones too low, which can close a gap.", "r²SCAN+rVV10 can give a metal moments that are too large, or that the real one lacks, and can choose the wrong order."], "caution": "Some of these results are doubtful; see the notes after them.", "structure": {"cell": {"a": 8.825, "b": 4.039, "c": 9.251, "beta": 107.95}, "sites": [["Rb", "2e", 0.2004, 0.25, 0.2409], ["Rh", "2e", 0.08, 0.25, 0.5905], ["Pu", "2e", 0.6762, 0.25, 0.1513], ["S", "2e", 0.1257, 0.25, 0.8604], ["S", "2e", 0.5382, 0.25, 0.8429], ["S", "2e", 0.8117, 0.25, 0.4592]], "relaxed_in": "r²SCAN+rVV10", "starting_structure": "a calculated one from the Alexandria database"}, "values": {"sites": {"Rb": {"Vzz_1e21_V_per_m2": -3.28, "asymmetry": 0.21, "Vzz_axis": "at 38° to its shortest bond (to S)", "isotope": "87Rb", "quadrupole_coupling_size_MHz": 10.6, "highest_NQR_line_MHz": 5.34}, "Rh": {"Vzz_1e21_V_per_m2": 7.44, "asymmetry": 0.6}, "Pu": {"Vzz_1e21_V_per_m2": null}, "S1": {"Vzz_1e21_V_per_m2": 8.62, "asymmetry": 0.11, "isotope": "33S", "quadrupole_coupling_size_MHz": 14.5, "highest_NQR_line_MHz": 7.25}, "S2": {"Vzz_1e21_V_per_m2": 0.85, "asymmetry": 0.17, "isotope": "33S", "quadrupole_coupling_size_MHz": 1.43, "highest_NQR_line_MHz": 0.718}, "S3": {"Vzz_1e21_V_per_m2": -7.13, "asymmetry": 0.41, "isotope": "33S", "quadrupole_coupling_size_MHz": 12.0, "highest_NQR_line_MHz": 6.15}}}, "ground_state": {"method": "r²SCAN+rVV10", "program": "dft", "energy_above_hull_meV_per_atom": 120, "magnetic_order": "antiferromagnetic"}, "notes_on_the_results": {"notes": ["In 10²¹ V/m², Vzz comes out as +8.98 (asymmetry 0.48) at Pu. That isn't given as a value, since the f shell may be partly filled, and this calculation can't be relied on for which of its orbitals are filled.", "At Rh, S1, S2 and S3, a coarser mesh of k-points may change the gradient by up to a quarter, or by 0.04 × 10²¹ V/m² where it is small.", "The remaining notes are on the crystal's structure and ground state.", "The ground state's moments on plutonium are the spins alone, without the orbital moments that spin–orbit coupling brings. The real moments on plutonium, and their order, may be quite different, or they may vanish."]}, "run_times": {"this_property": ["r²SCAN+rVV10 single point with electric field gradients, 2 runs (24 atoms, spin-polarised): 5.1 min (144 k-points) and 5.2 min (288 k-points) on 16 vCPUs."]}}